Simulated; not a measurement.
{"formula": "Ca2Si", "space_group": "Pnma", "property": "lattice thermal conductivity", "of": {"temperature_K": 600}, "method": {"name": "the phonons' Boltzmann equation with three-phonon, four-phonon and isotope scattering, and wave-like tunnelling between branches, on forces from r²SCAN", "program": "The DFT code, phono3py 4.13 and FourPhonon 1.3, with our own scripts for the force constants", "known_error": "In our test of r²SCAN near 300 K on 7 crystals with such strongly damped phonons, it was typically a factor of 1.4 from the measured value, and mostly too low."}, "notes": ["The conductivity is a mean over directions, for the perfect lattice as it is at 0 K, whether or not that survives to this temperature.", "The force constants were fitted to the forces in 118 randomly displaced supercells, with Born charges found by perturbation theory with r²SCAN.", "The strongest bonds set the cubic forces' share, which says little of a loosely held atom.", "The carriers' medians are weighted by the heat that each mode carries, and that of the free path needn't be the product of the other two. These medians follow whichever modes still carry the heat, so more scattering can raise them.", "Branches are counted from the lowest at each wavevector.", "The phonons' mesh has 637 wavevectors, and a listed mode's share of the heat is that of all its equivalent wavevectors together. The modes nearest Γ also stand for the longer waves that the mesh misses, so their shares, and those of the lowest frequencies, depend on the mesh.", "Tunnelling between branches is in the conductivity, and is left out of the shares of the heat and of the medians.", "The grains' walls are taken to scatter every phonon. The values by axis within one grain have the bulk crystal's tunnelling.", "An element's sites are numbered in the order in which the structure lists them.", "Wavevectors q are in the reciprocal axes of the conventional cell."], "caution": "Some of these results are doubtful; see the notes after them.", "values": {"conductivity_W_per_m_K": 1.4, "conductivity_by_axis_W_per_m_K": {"a": 1.3, "b": 1.4, "c": 1.4}, "isotopically_pure_conductivity_W_per_m_K": 1.4, "conductivity_in_100_nm_grains_W_per_m_K": 1.2, "conductivity_by_axis_within_one_100_nm_grain_W_per_m_K": {"a": 1.1, "b": 1.2, "c": 1.3}, "frequency_below_which_heat_is_carried_in_100_nm_grains_cm-1": {"50%": 72, "90%": 197}, "percent_of_heat_by_the_lowest_three_branches_in_100_nm_grains": 56, "lattice_thermal_diffusivity_mm2_per_s": 0.91, "isochoric_heat_capacity_MJ_per_m3_K": 1.48, "heat_carriers": {"median_free_path_nm": 5.5, "median_speed_km_per_s": 2.7, "median_lifetime_ps": 1.9, "percent_of_heat_capacity_that_carries_half_the_heat": 1.6}, "frequency_below_which_heat_is_carried_cm-1": {"50%": 64, "90%": 192}, "percent_of_heat_by_frequency_cm-1": {"0 to 25": 8, "25 to 50": 31, "50 to 75": 20, "75 to 100": 11, "100 to 125": 6, "125 to 150": 6, "150 to 175": 6, "175 to 200": 5, "200 to 225": 4, "over 225": 4}, "percent_of_heat_by_branch": {"1": 18, "2": 18, "3": 25, "4": 4, "5": 4, "6": 2, "7 to 36": 30}, "modes_that_carry_the_most_heat": [{"branch": 3, "at": "q = (0, 0, 1/7)", "equivalent_wavevectors": 2, "frequency_cm-1": 31, "speed_km_per_s": 5.7, "lifetime_ps": 15, "percent_of_heat": 3.4}, {"branch": 3, "at": "q = (0, 1/13, 0)", "equivalent_wavevectors": 2, "frequency_cm-1": 31, "speed_km_per_s": 5.7, "lifetime_ps": 14, "percent_of_heat": 3.0}, {"branch": 3, "at": "q = (1/7, 1/13, 1/7)", "equivalent_wavevectors": 8, "frequency_cm-1": 56, "speed_km_per_s": 5.4, "lifetime_ps": 3.2, "percent_of_heat": 2.2}, {"branch": 3, "at": "q = (0, 1/13, 1/7)", "equivalent_wavevectors": 4, "frequency_cm-1": 43, "speed_km_per_s": 5.6, "lifetime_ps": 4.9, "percent_of_heat": 1.8}, {"branch": 3, "at": "q = (1/7, 0, 1/7)", "equivalent_wavevectors": 4, "frequency_cm-1": 43, "speed_km_per_s": 5.1, "lifetime_ps": 5.3, "percent_of_heat": 1.8}, {"branch": 3, "at": "q = (1/7, 0, 0)", "equivalent_wavevectors": 2, "frequency_cm-1": 31, "speed_km_per_s": 4.8, "lifetime_ps": 8.4, "percent_of_heat": 1.6}, {"branch": 3, "at": "q = (1/7, 1/13, 0)", "equivalent_wavevectors": 4, "frequency_cm-1": 49, "speed_km_per_s": 5.8, "lifetime_ps": 3.4, "percent_of_heat": 1.5}, {"branch": 1, "at": "q = (0, 1/13, 1/7)", "equivalent_wavevectors": 4, "frequency_cm-1": 23, "speed_km_per_s": 3.0, "lifetime_ps": 12, "percent_of_heat": 1.4}], "heat_capacity_weighted_anharmonic_linewidth_percent_of_frequency": 4.8, "cubic_forces_at_classical_thermal_displacements_percent_of_harmonic": 25, "four_phonon_percent_of_heat_carrying_phonons_scattering": 13, "tunnelling_percent_of_conductivity": 26}, "structure": {"cell": {"a": 7.619, "b": 4.815, "c": 9.007}, "sites": [["Ca", "4c", 0.0194, 0.25, 0.1776], ["Ca", "4c", 0.1537, 0.25, 0.5751], ["Si", "4c", 0.2534, 0.25, 0.8958]], "relaxed_in": "r²SCAN", "starting_structure": "a calculated one from the Materials Project"}, "ground_state": {"method": "r²SCAN", "program": "dft", "energy_above_hull_meV_per_atom": 0, "magnetic_order": "none"}, "notes_on_the_results": {"notes": ["The conductivity would be 12% higher without four-phonon scattering, and unchanged in the relaxation-time approximation.", "Our own correction for the longest sound waves, which phono3py's mesh samples poorly, gives 8% of the conductivity.", "Tunnelling isn't calculated again for the mean values without four-phonon scattering, with one isotope of each element and in grains, but is held at 0.36 W/(m K).", "By the fitted force constants, the lowest optical mode at Γ is 93 cm⁻¹, moving the atoms mostly along b, with 69% of its kinetic energy on Ca (49% on Ca1 and 20% on Ca2) and 31% on Si; and the lowest mode of the waves that double the cell, at q = (0, 0, 1/2), is 55 cm⁻¹, moving the atoms mostly along b, with 75% of its kinetic energy on Ca (44% on Ca1 and 31% on Ca2) and 25% on Si.", "At 600 K its phonons are strongly damped. Heat then also shifts their frequencies, which is left out, and can change the value by a third or more.", "A separate calculation of its harmonic spectrum, by frozen waves, found no imaginary mode at its own wavevectors.", "The remaining notes are on the crystal's structure and ground state.", "At its size, the gap in r²SCAN is typically 20 to 40% too narrow, by our tests, and can be under half the real one."]}, "run_times": {"this_property": ["Drawing of randomly displaced supercells: 2 s on 4 vCPUs (AMD EPYC).", "r²SCAN single point, 116 runs: from 6 s (36 atoms, 8 k-points) to 30 s (60 atoms, 2×2×2 k-mesh) on 16 vCPUs (AMD EPYC), summing to 30 min.", "r²SCAN single point, 6 runs (48 atoms, 4 k-points): 23 to 30 s each on 4 vCPUs (AMD EPYC), summing to 2.8 min.", "r²SCAN DFPT permittivity and Born charges with their ground state (12 atoms, 120 k-points, further k-points of its own for the field's response): 69 s on 16 vCPUs (AMD EPYC).", "phono3py and FourPhonon, phonon Boltzmann transport with three-phonon scattering and randomly sampled four-phonon processes, after a fit of force constants to given forces (12 atoms, 637 three-phonon q-points): 2.9 min on 16 vCPUs (AMD EPYC).", "Together these used 9.4 vCPU-hours."]}}